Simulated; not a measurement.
{"formula": "Er2CuGe4O12", "space_group": "P-1", "property": "electronic permittivity and Born charges", "method": {"name": "HSE06 perturbation theory, with the ions held, on the structure from r²SCAN, in its magnetic order", "program": "our DFT code", "known_error": "In our tests of HSE06 on 15 magnetic insulators, beside four in which it gave no value or didn't finish, the electronic permittivity was typically 6% from the measured one, and no crystal's mean error was much over 10%, except in two compounds of Eu, whose values were 20 and 51% too high, but no tested crystal had 4f in the core."}, "notes": ["The indices and the reflectance, at normal incidence, hold well below the gap and above the vibrations, and the polarisability is by Clausius and Mossotti's relation. A single permittivity is a mean over directions, and the single index and the reflectance follow from the mean electronic permittivity. The principal indices are listed lowest first, and the birefringence is their spread.", "Tensors have x along a and y in the plane of a and b, and a Born tensor is that of the atom at its site's listed position, with a row for each direction of the field. An element's sites are numbered in the structure's order.", "The structure's stability wasn't tested in HSE06.", "The remaining notes are on the crystal's structure and ground state.", "Er is calculated as trivalent, with its 4f electrons held in the core, so their moment and levels are left out. Its PAW file is pslibrary's, regenerated with an added f projector that was set by agreement with VASP.", "r²SCAN can choose the wrong magnetic order, or give one to a crystal that really has none."], "caution": "The crystal's structure or ground state is in some doubt; see the notes after the results.", "structure": {"cell": {"a": 4.923, "b": 7.14, "c": 7.844, "alpha": 66.59, "beta": 87.34, "gamma": 77.51}, "sites": [["Er", "2i", 0.0467, 0.7687, 0.4529], ["Cu", "1a", 0, 0, 0], ["Ge", "2i", 0.4197, 0.3821, 0.7932], ["Ge", "2i", 0.4612, 0.1644, 0.2247], ["O", "2i", 0.2169, 0.4235, 0.6024], ["O", "2i", 0.2257, 0.065, 0.3903], ["O", "2i", 0.2481, 0.0109, 0.7963], ["O", "2i", 0.2524, 0.7734, 0.1941], ["O", "2i", 0.2673, 0.3032, 0.0103], ["O", "2i", 0.409, 0.6574, 0.712]], "relaxed_in": "r²SCAN", "starting_structure": "a measured one from the Crystallography Open Database"}, "values": {"electronic_permittivity": 3.23, "refractive_index": 1.8, "principal_refractive_indices": [1.757, 1.807, 1.825], "birefringence": 0.069, "reflectance_below_the_gap": 0.081, "electronic_polarisability_Å3_per_formula_unit": 25.1, "electronic_permittivity_tensor": [[3.15, -0.09, 0.01], [-0.09, 3.22, -0.03], [0.01, -0.03, 3.31]], "born_charges_e": [{"site": "Er", "mean": 3.8, "tensor": [[3.62, 0, 0.06], [0.06, 3.98, 0.02], [0.19, 0.04, 3.8]]}, {"site": "Cu", "mean": 2.03, "tensor": [[2.17, -0.44, -0.06], [-0.57, 1.6, -0.08], [-0.11, -0.16, 2.33]]}, {"site": "Ge1", "mean": 3.41, "tensor": [[3.03, -0.03, 0.27], [-0.15, 3.7, -0.46], [-0.07, -0.11, 3.5]]}, {"site": "Ge2", "mean": 3.46, "tensor": [[3.3, -0.04, -0.26], [0.16, 3.47, 0.31], [0.03, 0.04, 3.61]]}, {"site": "O1", "mean": -2.01, "tensor": [[-1.96, -0.33, -0.66], [-0.38, -2.17, 0.16], [-0.56, 0.25, -1.9]]}, {"site": "O2", "mean": -2.08, "tensor": [[-2.16, -0.06, 0.78], [-0.13, -2.05, -0.13], [0.71, -0.26, -2.02]]}, {"site": "O3", "mean": -1.9, "tensor": [[-1.95, 0.55, 0.08], [0.69, -1.86, -0.05], [0.06, -0.07, -1.88]]}, {"site": "O4", "mean": -1.91, "tensor": [[-2.03, 0.73, 0.03], [0.76, -1.75, 0.01], [0, 0.06, -1.95]]}, {"site": "O5", "mean": -1.8, "tensor": [[-1.36, -0.04, -0.03], [-0.07, -1.27, 0.08], [-0.04, 0.08, -2.77]]}, {"site": "O6", "mean": -1.99, "tensor": [[-1.57, -0.56, -0.24], [-0.66, -2.85, 0.1], [-0.28, 0.06, -1.55]]}]}, "ground_state": {"method": "r²SCAN", "program": "our DFT code", "energy_above_hull_meV_per_atom": 29, "magnetic_order_without_4f_moments": "ferromagnetic", "kind_of_order_is_decided_in_this_method": false}, "notes_on_the_results": {"notes": ["The remaining notes are on the crystal's structure and ground state.", "The magnetic order is undecided, since the lowest states are too close to rank with confidence.", "The gap depends on the order: in r²SCAN and on the same k-points, another state, with opposed spins and no net moment, has a gap that is 0.08 eV wider.", "Without a U, the gap in r²SCAN of a compound with moments on an open d shell can be several times too narrow."]}, "run_times": {"this_property": ["Our DFT code, HSE06 single point (19 atoms, 24 k-points, spin-polarised): 4.1 min on 16 vCPUs (AMD EPYC).", "Our DFT code, HSE06 DFPT permittivity and Born charges with their ground state (19 atoms, 24 k-points, spin-polarised): 16 min on 32 vCPUs (AMD EPYC).", "Together these used 9.5 vCPU-hours."]}}